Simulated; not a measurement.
{"material": "HfRu on AlGaN₂(000-1)", "family": "contacts to nitride semiconductors", "design": {"semiconductor": "AlGaN2", "face": "(000-1)", "contact": "HfRu"}, "name": "HfRu on AlGaN₂(000-1)", "semiconductor": "AlGaN2", "semiconductor_face": "(000-1)", "contact": "HfRu", "contact_structure": "relaxed from COD 1538250", "contact_space_group": "Pm-3m", "spin": "none, so any magnetic order is left out", "terminating_element": null, "segregated_element": null, "method": "Periodic cells of alternating semiconductor and contact, each with two interfaces and its own orientation of the contact, which takes the strain. The learned potential PET-MAD chose each cell's endings and arrangement. Our DFT code then relaxed all but the semiconductor's middle in r²SCAN (PAW, 480 eV). A barrier joins r²SCAN's Fermi level to the bulk's HSE06 band edges through the electrostatic potential in that middle, with spin–orbit coupling in the valence edge. It is the named face's, and the interface energy is the mean of that face's and the opposite one's. The interface energy is against the bulk semiconductor and the strained contact, whose strain energy is the learned potential's, at the chemical potentials given, and against the pure element for any added atoms. A relaxation has settled once its forces are under 0.12 eV/Å and the next step promises under 0.03 eV, or once they are under 0.35 eV/Å and two steps have gained under 0.03 eV.", "check_against_measurements": {"summary": "This method failed its comparison with measurements on such contacts. Against published electron barriers of 13 contacts on GaN and AlN, it was 1.16 eV off (root mean square), though studies of n-type and p-type layers differ by more than that among themselves. Within one study, the difference between two contacts was 1.00 eV off, which is worse than the 0.42 eV of predicting none. AlGaN₂, BN, most compounds and interface energies are unchecked. That comparison came before the search was made to favour stoichiometric faces, and a rerun of most of its cases was still worse than predicting none. The calculated gaps of GaN and AlN are 3.15 and 5.61 eV, against a measured 3.43 (Liu et al., MRS Proceedings) and 6.02 (Physical Review B 82, 075208, 2010). So these values are this method's, and aren't known to be a real contact's.", "properties": {}}, "notes": ["a negative interface energy may mean that the two crystals gain by reacting, or may come from a free chemical potential's being put in the middle of its range. The barrier is that of the arrangements found, and another search could give a different one", "on this polar face the barrier is rough, as the potential's slope in the semiconductor's middle is followed in a straight line to the face", "every interface is clean and at 0 K; the search lets the outer 3 to 4 Å of each crystal mix, which for a reactive metal can take up most or all of the contact, as that may be only 11 Å thick", "the search is short and can miss the lowest arrangement, and the barriers have no image lowering or band bending", "the k-mesh is shifted to leave out the zone's centre, so states at a band's very edge aren't sampled; a negative barrier means that the Fermi level lies in the band, and its size is rough", "VASP supplied the band edges' small steps from the k-mesh to the true extrema, and the spin–orbit shift", "AlGaN₂ is an ordered crystal, which stands for the alloy with equal parts", "the search could add or remove outer atoms, so the element that meets the contact needn't be the one that usually ends this face"], "caution": "Some of these results are doubtful; see the notes after them.", "electron_barrier_eV": 1.49, "hole_barrier_eV": 2.69, "hse06_band_gap_eV": 4.18, "interface_energy_J_per_m2": -0.12, "values_are": "means over the cells", "cells_without_a_result": 0, "barrier_standard_error_eV": 0.27, "barrier_standard_error_is": "from the 0.27 eV by which such a contact's cells usually scatter", "chemical_potentials_against_the_elements_eV": {"Al": -1.51, "Ga": -1.51, "N": -0.76, "Hf": -0.86, "Ru": -0.86}, "cells": [{"contact_face": "(110)", "contact_strains_percent": [6.5, -4.6], "area_angstrom2": 60.0, "formula": "Al35Ga28Hf25N71Ru19", "electron_barrier_eV": 1.49, "hole_barrier_eV": 2.69, "interface_energy_J_per_m2": -0.12, "rough_electron_barrier_at_the_opposite_face_eV": 0.75, "k_mesh": [6, 2, 1], "largest_force_eV_per_angstrom": 0.115, "relaxation_settled": true, "thickest_mixed_layer_angstrom": 1.3, "contact_atoms": 44, "contact_atoms_over_3.6_angstrom_from_the_semiconductors": 21, "structure_from_the_learned_potential": {"lattice_angstrom": [[4.718, 2.724, 0.0], [-7.864, 8.172, 0.0], [-0.307, 1.033, 37.533]], "species": ["Ru", "Ru", "Hf", "Hf", "Ru", "Ru", "Hf", "Hf", "N", "N", "Hf", "Hf", "Hf", "Hf", "Hf", "N", "N", "N", "N", "N", "Al", "Al", "Al", "N", "Al", "Al", "N", "N", "N", "N", "N", "N", "Al", "Al", "Ga", "Ga", "Ga", "Ga", "Ga", "Ga", "N", "N", "N", "N", "N", "N", "N", "Ga", "Al", "Al", "Al", "Al", "Al", "Al", "Al", "N", "N", "N", "N", "N", "N", "N", "Ga", "Ga", "Ga", "Ga", "Ga", "Ga", "Ga", "N", "N", "N", "N", "N", "N", "N", "Al", "Al", "Al", "Al", "Al", "Al", "Al", "N", "N", "N", "N", "N", "N", "N", "Ga", "Ga", "Ga", "Ga", "Ga", "Ga", "Ga", "N", "N", "N", "N", "N", "N", "N", "Al", "Al", "Al", "Al", "Al", "Al", "Al", "N", "N", "N", "N", "N", "N", "N", "Ga", "Ga", "Ga", "Ga", "Ga", "Ga", "Ga", "N", "N", "N", "N", "N", "N", "N", "Al", "Al", "Al", "Al", "Al", "Al", "Al", "N", "N", "N", "N", "N", "N", "N", "Hf", "Hf", "Hf", "Hf", "Ru", "Ru", "Ru", "N", "Hf", "Ru", "Ru", "Hf", "Ru", "Hf", "Hf", "Ru", "Ru", "Ru", "Ru", "Ru", "Hf", "Hf", "Hf", "Hf", "Ru", "Ru", "Ru", "Ru", "Hf", "Hf", "Hf", "Hf"], "cartesian_positions_angstrom": [[-6.894, 7.959, -15.959], [2.572, 3.984, -15.945], [-2.919, 3.956, -15.858], [-1.452, 8.084, -15.918], [-3.814, 6.681, -15.87], [-0.729, 5.524, -15.752], [0.252, 2.57, -15.627], [-4.616, 9.417, -15.594], [1.978, 2.539, -14.414], [-1.535, 2.589, -14.372], [-6.512, 7.511, -13.329], [-1.342, 4.268, -13.133], [-3.242, 7.171, -13.311], [0.07, 7.033, -13.266], [2.822, 3.797, -13.031], [-1.559, 8.177, -12.553], [-0.189, 0.232, -12.363], [-4.79, 8.115, -12.445], [-3.031, 5.294, -12.382], [0.262, 5.235, -12.313], [-0.031, 0.033, -10.525], [-4.724, 8.191, -10.577], [-1.558, 8.184, -10.56], [3.122, 3.65, -9.884], [0.06, 5.417, -10.45], [-3.114, 5.433, -10.467], [-3.143, 9.092, -9.98], [-4.705, 6.359, -9.966], [-1.542, 6.366, -9.949], [-6.299, 9.044, -9.882], [-0.035, 3.634, -9.792], [-3.138, 3.641, -9.844], [1.543, 2.703, -9.771], [-1.585, 2.759, -10.486], [-3.143, 9.058, -7.993], [-4.708, 6.339, -7.978], [-1.575, 6.38, -7.958], [-6.272, 8.967, -7.882], [-3.157, 3.645, -7.899], [-0.077, 3.688, -7.818], [1.571, 2.705, -7.411], [-1.6, 2.73, -7.222], [-1.571, 8.186, -7.305], [-4.682, 8.142, -7.285], [-3.146, 10.857, -7.269], [-3.136, 5.464, -7.288], [-0.016, 5.488, -7.247], [3.21, 3.674, -7.858], [-4.7, 8.158, -5.377], [-3.145, 5.46, -5.379], [-1.569, 8.175, -5.391], [-1.584, 2.726, -5.333], [-0.006, 5.469, -5.351], [0.003, -0.02, -5.361], [1.573, 2.714, -5.406], [-6.286, 9.078, -4.844], [-4.721, 6.352, -4.819], [-3.142, 9.073, -4.814], [-3.147, 3.642, -4.807], [-1.578, 6.364, -4.814], [3.139, 3.618, -4.834], [0.01, 3.63, -4.836], [-6.291, 9.08, -2.846], [-4.718, 6.356, -2.846], [-3.145, 9.08, -2.846], [-3.145, 3.632, -2.846], [-1.573, 6.356, -2.846], [3.145, 3.632, -2.846], [0.0, 3.632, -2.846], [-4.718, 8.172, -2.178], [-3.145, 5.448, -2.178], [-1.573, 8.172, -2.178], [-1.573, 2.724, -2.178], [0.0, 5.448, -2.178], [0.0, 0.0, -2.178], [1.573, 2.724, -2.178], [-4.718, 8.172, -0.286], [-3.145, 5.448, -0.286], [-1.573, 8.172, -0.286], [-1.573, 2.724, -0.286], [0.0, 5.448, -0.286], [0.0, 0.0, -0.286], [1.573, 2.724, -0.286], [-6.291, 9.08, 0.286], [-4.718, 6.356, 0.286], [-3.145, 9.08, 0.286], [-3.145, 3.632, 0.286], [-1.573, 6.356, 0.286], [3.145, 3.632, 0.286], [0.0, 3.632, 0.286], [-6.291, 9.08, 2.252], [-4.718, 6.356, 2.252], [-3.145, 9.08, 2.252], [-3.145, 3.632, 2.252], [-1.573, 6.356, 2.252], [3.145, 3.632, 2.252], [0.0, 3.632, 2.252], [-4.718, 8.172, 2.919], [-3.145, 5.448, 2.919], [-1.573, 8.172, 2.919], [-1.573, 2.724, 2.919], [0.0, 5.448, 2.919], [0.0, 0.0, 2.919], [1.573, 2.724, 2.919], [-4.718, 8.177, 4.798], [-3.144, 5.449, 4.805], [-1.575, 8.177, 4.8], [-1.57, 2.721, 4.803], [0.005, 5.445, 4.798], [0.0, -0.0, 4.809], [1.573, 2.724, 4.814], [-6.287, 9.072, 5.403], [-4.723, 6.365, 5.386], [-3.15, 9.077, 5.407], [-3.144, 3.63, 5.384], [-1.566, 6.361, 5.378], [3.148, 3.63, 5.4], [-0.005, 3.632, 5.395], [-4.725, 6.389, 7.324], [-1.543, 6.365, 7.313], [-3.146, 3.618, 7.328], [-3.155, 9.077, 7.36], [-6.286, 9.065, 7.356], [-0.02, 3.635, 7.35], [3.146, 3.629, 7.356], [-3.147, 5.468, 7.941], [1.558, 2.716, 7.992], [-1.559, 8.183, 8.023], [0.006, 5.455, 8.033], [-3.141, 10.883, 8.047], [-1.588, 2.718, 8.047], [-4.711, 8.17, 8.104], [-3.098, 5.488, 9.762], [1.518, 2.713, 9.846], [-1.549, 8.106, 9.873], [-7.844, 8.192, 9.922], [-1.621, 2.719, 9.939], [0.009, 5.486, 9.936], [-4.717, 8.182, 10.009], [-1.584, 6.339, 10.464], [-0.024, 3.636, 10.461], [3.1, 3.571, 10.479], [1.563, 0.938, 10.532], [-3.142, 3.733, 10.514], [-3.089, 9.052, 10.64], [-4.696, 6.321, 10.666], [-3.555, 4.866, 12.382], [3.112, 2.634, 12.426], [-1.746, 9.231, 12.448], [-0.002, 3.746, 12.557], [-4.014, 7.735, 12.576], [-1.114, 6.356, 12.614], [0.885, 0.973, 12.668], [1.898, 4.136, 13.356], [-2.536, 7.058, 14.718], [-3.256, 9.832, 14.774], [-1.726, 4.373, 14.779], [-5.583, 8.457, 14.756], [-4.874, 5.668, 14.768], [-0.997, 1.672, 14.782], [0.728, 5.662, 14.765], [1.391, 2.885, 14.977], [0.623, 0.913, 17.149], [-4.064, 7.727, 17.09], [2.208, 5.022, 17.131], [-0.908, 6.363, 17.094], [3.0, 2.296, 17.113], [-1.719, 9.108, 17.069], [-0.142, 3.645, 17.133], [-3.286, 5.006, 17.09], [-3.298, 9.746, 19.41], [-4.855, 5.685, 19.391], [1.43, 2.967, 19.462], [-1.715, 4.351, 19.442], [-5.637, 8.44, 19.398], [-2.5, 7.051, 19.387], [-0.938, 1.596, 19.462], [0.627, 5.673, 19.477]]}, "structure_relaxed_in_r2scan": {"lattice_angstrom": [[4.718, 2.724, 0.0], [-7.864, 8.172, 0.0], [-0.207, 1.076, 37.529]], "species": ["Ru", "Ru", "Hf", "Hf", "Ru", "Ru", "Hf", "Hf", "N", "N", "Hf", "Hf", "Hf", "Hf", "Hf", "N", "N", "N", "N", "N", "Al", "Al", "Al", "N", "Al", "Al", "N", "N", "N", "N", "N", "N", "Al", "Al", "Ga", "Ga", "Ga", "Ga", "Ga", "Ga", "N", "N", "N", "N", "N", "N", "N", "Ga", "Al", "Al", "Al", "Al", "Al", "Al", "Al", "N", "N", "N", "N", "N", "N", "N", "Ga", "Ga", "Ga", "Ga", "Ga", "Ga", "Ga", "N", "N", "N", "N", "N", "N", "N", "Al", "Al", "Al", "Al", "Al", "Al", "Al", "N", "N", "N", "N", "N", "N", "N", "Ga", "Ga", "Ga", "Ga", "Ga", "Ga", "Ga", "N", "N", "N", "N", "N", "N", "N", "Al", "Al", "Al", "Al", "Al", "Al", "Al", "N", "N", "N", "N", "N", "N", "N", "Ga", "Ga", "Ga", "Ga", "Ga", "Ga", "Ga", "N", "N", "N", "N", "N", "N", "N", "Al", "Al", "Al", "Al", "Al", "Al", "Al", "N", "N", "N", "N", "N", "N", "N", "Hf", "Hf", "Hf", "Hf", "Ru", "Ru", "Ru", "N", "Hf", "Ru", "Ru", "Hf", "Ru", "Hf", "Hf", "Ru", "Ru", "Ru", "Ru", "Ru", "Hf", "Hf", "Hf", "Hf", "Ru", "Ru", "Ru", "Ru", "Hf", "Hf", "Hf", "Hf"], "cartesian_positions_angstrom": [[-6.987, 7.93, -15.979], [2.516, 3.982, -16.006], [-2.966, 3.929, -15.888], [-1.507, 8.059, -15.956], [-3.885, 6.671, -15.889], [-0.789, 5.522, -15.79], [0.25, 2.495, -15.657], [-4.667, 9.394, -15.633], [1.966, 2.545, -14.46], [-1.595, 2.666, -14.491], [-6.494, 7.54, -13.361], [-1.328, 4.332, -13.222], [-3.237, 7.198, -13.35], [0.051, 7.1, -13.273], [2.93, 3.816, -13.184], [-1.567, 8.182, -12.514], [-0.141, 0.241, -12.368], [-4.767, 8.094, -12.432], [-3.013, 5.314, -12.4], [0.202, 5.298, -12.326], [-0.03, 0.03, -10.544], [-4.709, 8.184, -10.583], [-1.559, 8.189, -10.574], [3.122, 3.638, -9.88], [0.053, 5.428, -10.476], [-3.107, 5.43, -10.499], [-3.139, 9.098, -9.962], [-4.697, 6.359, -9.956], [-1.543, 6.37, -9.939], [-6.294, 9.056, -9.889], [-0.028, 3.629, -9.824], [-3.134, 3.639, -9.859], [1.54, 2.71, -9.974], [-1.592, 2.746, -10.575], [-3.138, 9.069, -7.999], [-4.706, 6.345, -7.993], [-1.571, 6.376, -7.975], [-6.277, 9.012, -7.905], [-3.148, 3.643, -7.932], [-0.053, 3.665, -7.864], [1.568, 2.711, -7.326], [-1.591, 2.725, -7.232], [-1.567, 8.186, -7.298], [-4.691, 8.155, -7.286], [-3.146, 10.874, -7.27], [-3.136, 5.462, -7.284], [-0.009, 5.474, -7.256], [3.177, 3.658, -7.887], [-4.705, 8.163, -5.388], [-3.144, 5.458, -5.39], [-1.569, 8.176, -5.399], [-1.581, 2.726, -5.351], [-0.005, 5.463, -5.369], [0.002, -0.014, -5.374], [1.572, 2.717, -5.392], [-6.287, 9.076, -4.822], [-4.718, 6.355, -4.81], [-3.142, 9.075, -4.808], [-3.147, 3.641, -4.801], [-1.575, 6.364, -4.806], [3.143, 3.624, -4.814], [0.005, 3.633, -4.814], [-6.291, 9.08, -2.846], [-4.718, 6.356, -2.846], [-3.145, 9.08, -2.846], [-3.145, 3.632, -2.846], [-1.573, 6.356, -2.846], [3.145, 3.632, -2.846], [0.0, 3.632, -2.846], [-4.718, 8.172, -2.178], [-3.145, 5.448, -2.178], [-1.573, 8.172, -2.178], [-1.573, 2.724, -2.178], [0.0, 5.448, -2.178], [0.0, 0.0, -2.178], [1.573, 2.724, -2.178], [-4.718, 8.172, -0.286], [-3.145, 5.448, -0.286], [-1.573, 8.172, -0.286], [-1.573, 2.724, -0.286], [0.0, 5.448, -0.286], [0.0, 0.0, -0.286], [1.573, 2.724, -0.286], [-6.291, 9.08, 0.286], [-4.718, 6.356, 0.286], [-3.145, 9.08, 0.286], [-3.145, 3.632, 0.286], [-1.573, 6.356, 0.286], [3.145, 3.632, 0.286], [0.0, 3.632, 0.286], [-6.291, 9.08, 2.252], [-4.718, 6.356, 2.252], [-3.145, 9.08, 2.252], [-3.145, 3.632, 2.252], [-1.573, 6.356, 2.252], [3.145, 3.632, 2.252], [0.0, 3.632, 2.252], [-4.718, 8.172, 2.919], [-3.145, 5.448, 2.919], [-1.573, 8.172, 2.919], [-1.573, 2.724, 2.919], [0.0, 5.448, 2.919], [0.0, 0.0, 2.919], [1.573, 2.724, 2.919], [-4.723, 8.175, 4.81], [-3.145, 5.447, 4.816], [-1.577, 8.174, 4.81], [-1.573, 2.718, 4.813], [0.001, 5.443, 4.811], [-0.003, -0.002, 4.822], [1.569, 2.72, 4.827], [-6.291, 9.07, 5.398], [-4.725, 6.363, 5.374], [-3.151, 9.073, 5.395], [-3.145, 3.628, 5.375], [-1.568, 6.361, 5.374], [3.145, 3.629, 5.391], [-0.008, 3.63, 5.385], [-4.729, 6.383, 7.326], [-1.545, 6.364, 7.331], [-3.144, 3.614, 7.337], [-3.157, 9.071, 7.364], [-6.295, 9.06, 7.374], [-0.023, 3.628, 7.358], [3.137, 3.624, 7.367], [-3.152, 5.465, 7.92], [1.551, 2.712, 7.974], [-1.56, 8.184, 8.011], [0.008, 5.448, 8.005], [-3.155, 10.873, 8.025], [-1.59, 2.713, 8.031], [-4.712, 8.164, 8.073], [-3.095, 5.489, 9.762], [1.508, 2.692, 9.859], [-1.546, 8.108, 9.892], [-7.858, 8.174, 9.932], [-1.629, 2.71, 9.956], [0.009, 5.484, 9.933], [-4.726, 8.178, 10.001], [-1.574, 6.337, 10.404], [-0.029, 3.634, 10.443], [3.083, 3.562, 10.454], [1.544, 0.912, 10.45], [-3.149, 3.735, 10.482], [-3.093, 9.047, 10.619], [-4.683, 6.326, 10.645], [-3.564, 4.869, 12.372], [3.113, 2.685, 12.435], [-1.745, 9.24, 12.475], [0.064, 3.765, 12.534], [-4.006, 7.74, 12.57], [-1.114, 6.357, 12.62], [0.895, 1.006, 12.667], [1.93, 4.193, 13.413], [-2.512, 7.058, 14.746], [-3.227, 9.824, 14.794], [-1.69, 4.398, 14.828], [-5.555, 8.468, 14.764], [-4.871, 5.705, 14.782], [-0.972, 1.715, 14.766], [0.772, 5.681, 14.752], [1.439, 2.872, 14.98], [0.679, 0.936, 17.121], [-4.034, 7.748, 17.075], [2.243, 5.04, 17.13], [-0.903, 6.399, 17.088], [3.055, 2.328, 17.091], [-1.68, 9.133, 17.054], [-0.107, 3.675, 17.113], [-3.271, 5.012, 17.083], [-3.248, 9.761, 19.349], [-4.815, 5.709, 19.345], [1.474, 3.001, 19.415], [-1.71, 4.365, 19.384], [-5.6, 8.478, 19.379], [-2.478, 7.073, 19.351], [-0.886, 1.619, 19.429], [0.627, 5.69, 19.45]]}}], "notes_on_the_results": {"known_limit": "This design's search didn't favour stoichiometric faces. ", "notes": ["in cell 1 the two interfaces together hold much more N than the semiconductor's formula gives, as the search could add and remove atoms; a real contact with less N to draw on could have another barrier", "the chemical potentials given are in the middle of the range that the two crystals allow; the search could add or remove atoms at those, as if from a reservoir, and the interface energy includes what that gained; had the two crystals been their only source, with pure elements left over, the same cells would give about 2.2 J/m², or less if those elements reacted in turn"]}, "run_times": ["structure search with the learned potential PET-MAD, 3 runs (175 to 178 atoms): 655 to 800 s each on 16 vCPUs (AMD EPYC).", "r²SCAN relaxation in our DFT code (178 atoms): 603 s on 16 vCPUs (Intel Xeon).", "r²SCAN single point in our DFT code (178 atoms): 635 s on 16 vCPUs (AMD EPYC)."]}